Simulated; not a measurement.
{"formula": "SrV2O6", "space_group": "C2/m", "property": "orbital make-up of the electronic states", "method": {"name": "r²SCAN, with Löwdin's projections of the states", "program": "our DFT code", "known_error": "In our tests on 61 crystals, our DFT code and VASP agreed within 0.05 eV on a centre and 1 point on a share nine times in ten, but another choice of orbitals often changes a share by 10 to 60% of itself, and typically moves a centre by 0.1 eV, or by 0.3 for an early metal's d and 0.7 for a metal's p."}, "notes": ["Our DFT code projects the states on free atoms' orbitals, made orthogonal by Löwdin's method, and our own script averages over energy, so counts and shares are approximate.", "A shell's centre is the mean energy of the middle 80% of its filled states, over all its element's atoms, and its marks are the means around their 10% and 90% points. Its count includes its share of the bonds, so a formally empty shell has one too.", "What a shell has below the lowest energy that is counted, as in the 2s bands of N, O and F, is left out, so its count can be short.", "Energies are from the valence-band top, and states are counted down to −12 eV. A shell may have gaps between its marks, so its centre is a mean and needn't be a level. Weight in a distant band can pull a mark far out, and the centre too.", "The shares of the highest filled and the lowest empty state are means over any states that are degenerate with them. Those within 0.3 eV can differ, since a flatter band nearby can outweigh that state.", "The rest of the states lies in shells that aren't named, such as most elements' outer s, or in no orbital, as between the atoms. Most metals' empty p shells aren't projected on, so their neighbours' counts and shares take in part of that weight.", "The empty d shell of Sr is projected on for the shares, and not for the counts.", "The d shell of Sr is wide enough to take in part of the neighbours' states, so its weight in the filled states can be too high.", "The remaining notes are on the crystal's structure and ground state.", "In our tests on thirteen oxides of pentavalent V, the gap in r²SCAN was from 13% narrower than the measured one to 30% wider, and more often wider."], "structure": {"cell": {"a": 10.538, "b": 3.704, "c": 7.284, "beta": 103.29}, "sites": [["Sr", "2a", 0, 0, 0], ["V", "4i", 0.2357, 0, 0.6637], ["O", "4i", 0.0947, 0, 0.717], ["O", "4i", 0.2465, 0, 0.3983], ["O", "4i", 0.3529, 0, 0.8632]], "relaxed_in": "r²SCAN", "starting_structure": "a calculated one from the Open Quantum Materials Database"}, "values": {"filled_shells": {"V 3d": {"electrons_per_atom": 2.9, "centre_eV": -2.83, "lower_mark_eV": -4.2, "upper_mark_eV": -1.5}, "O 2p": {"electrons_per_atom": 4.8, "centre_eV": -1.81, "lower_mark_eV": -3.7, "upper_mark_eV": -0.2}}, "shares_within_0.3_eV_of_the_valence_band_top_percent": {"O 2p": 97, "Sr 4d": 1, "V 3d": 1, "the rest": 1}, "shares_within_0.3_eV_of_the_conduction_band_bottom_percent": {"V 3d": 78, "O 2p": 18, "Sr 4d": 2, "the rest": 3}, "shares_of_the_highest_filled_state_percent": {"O 2p": 98, "V 3d": 1, "the rest": 1}, "shares_of_the_lowest_empty_state_percent": {"V 3d": 80, "O 2p": 14, "Sr 4d": 2, "the rest": 3}}, "ground_state": {"method": "r²SCAN", "program": "our DFT code", "energy_above_hull_meV_per_atom": 18, "magnetic_order": "none"}, "notes_on_the_results": {"notes": ["The remaining notes are on the crystal's structure and ground state.", "The crystal lies 18 meV per atom above another structure of this formula, a measured one (COD 1540209) in space group Pnma."]}, "run_times": {"this_property": ["Our DFT code, r²SCAN single point with density of states, 2 runs (9 atoms, 196 k-points, 2,048-point k-mesh for the density of states): 19 to 21 s each on 16 vCPUs (AMD EPYC).", "Of these, the runs added for the analysis of the shells (methods run: r²SCAN) used 5.6 vCPU-minutes.", "Of these, the runs added for the analysis of the band edges (methods run: r²SCAN) used 5.1 vCPU-minutes.", "A calculation may also rest on runs that weren't added for it."]}}